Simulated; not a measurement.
{"formula": "CaYRh2", "space_group": "Fm-3m", "property": "optical response and colour of a metal", "method": {"name": "r²SCAN", "program": "dft", "known_error": "In our tests on 21 metals, its reflectance near 633 nm missed the measured one by 4 percentage points in the median, but by 19 to 28 in copper, TiN and AuAl₂, and in an earlier test by 38 in VN."}, "notes": ["The spectrum is that of independent particles, without local fields or spin–orbit coupling. The free electrons' damping isn't calculated, but taken as 0.1 eV. The transitions between bands are smeared by 0.1 eV, and their lifetimes, which would smooth peaks and dips, are left out.", "A reflectance is a flat surface's at normal incidence, and the colour is that of its mirror reflection in daylight. They and ε are means over polarisations. The film is free-standing and has that mean ε, and the sunlight is AM1.5G. The sphere is far smaller than the wavelength, and a value for a range is a mean over photon energy.", "The lowest plasmon is taken as the first energy at which ε₁ rises through zero with an ε₂ under 2, or under 5 if that zero is sharp. The strongest peak of energy loss can lie far higher. Over 8 eV ε₁ often grazes zero, so the plasmon can be many eV wide, and another zero could have counted. Its energy hasn't been tested against measurement."], "caution": "The crystal's structure or ground state is in some doubt; see the notes after the results.", "structure": {"cell": {"a": 6.794}, "sites": [["Ca", "4a", 0, 0, 0], ["Y", "4b", 0.5, 0.5, 0.5], ["Rh", "8c", 0.25, 0.25, 0.25]], "relaxed_in": "r²SCAN", "starting_structure": "a calculated one from the Alexandria database"}, "values": {"unscreened_plasma_energy_of_free_electrons_eV": 5.8, "lowest_plasmon_eV": 10.5, "interband_onset_eV": null, "reflectance_percent": {"450 nm": 35, "550 nm": 51, "633 nm": 58, "650 nm": 60}, "permittivity_at_633_nm": {"ε1": -5.7, "ε2": 9.2}, "interband_ε2": {"0.5 eV": 28, "0.75 eV": 30, "1 eV": 35, "1.25 eV": 21, "1.5 eV": 13, "2 eV": 8.7, "3 eV": 7.5, "5 eV": 9.9}, "plasmonic_quality_−ε1/ε2_at_633_nm": 0.63, "colour_CIELAB": {"L*": 76, "a*": -1, "b*": 16, "C*": 16}, "sunlight_absorbed_by_an_opaque_piece_percent": 37, "daylight_through_a_10_nm_film_percent": 43, "absorption_of_a_small_sphere_in_water_um2_per_um3": {"400 to 700 nm": 28, "700 to 1350 nm": 5.5}, "mean_interband_ε2_from_800_to_2500_nm": 26}, "ground_state": {"method": "r²SCAN", "program": "dft", "energy_above_hull_meV_per_atom": 33, "magnetic_order": "none"}, "notes_on_the_results": {"notes": ["The mean ε₁ first rises through zero at 2.72 eV, but with an ε₂ of 6.7 that is too damped to count as a plasmon. The lowest zero that is sharp, or has little loss, is the plasmon at 10.50 eV.", "Up to 8 eV, the mean ε₂ of the transitions between bands has local peaks of 36 at 0.9 eV and 12 at 4.8 eV. It is already over 1 at 0.3 eV, the lowest energy that is looked at, so no onset is given. A clear window, in which it stays under 1 just above the plasmon, is looked for only where the plasmon lies under 5 eV.", "Between 0.5 and 5 eV, a small sphere of it in water absorbs with its most prominent peak at 2.56 eV, where its cross-section for each volume is 38 μm² per μm³ and ε is −1.7 + 6.7i. By 5 eV that cross-section has risen further, to 53. The sphere's plasmon needs ε₁ near −3.5 and a small ε₂.", "The remaining notes are on the crystal's structure and ground state.", "Another structure of this formula, one from Alexandria in space group P4/mmm, lies 15 meV per atom below the crystal."]}, "run_times": {"this_property": ["r²SCAN single point with independent-particle optics (4 atoms, 9×9×9 k-mesh, 72 bands, k·p interpolation between the k-points): 38 s on 4 vCPUs (Intel Xeon)."]}}